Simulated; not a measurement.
{"formula": "AgHg2InSe4", "space_group": "Cm", "property": "point defect", "of": {"defect": "In vacancy"}, "method": {"name": "HSE06 supercell at one k-point, with the atoms held where r²SCAN+rVV10 left them after a search in PBEsol, and corrected for its size", "program": "VASP 6.6.1, with our DFT code for the band gap and the permittivities, and pydefect 0.10.1 for the correction", "known_error": "This sort of defect wasn't checked systematically, but donors' levels deeper than 0.1 eV were 0.3 eV from measured ones on average, and anion vacancies' 0.5 eV; those tests had no host whose gap r²SCAN closes."}, "notes": ["Charges from +1 to −3 were calculated, in a supercell of 48 atoms whose images lie 10.3 Å apart. There, at one mean-value k-point, away from Γ, VASP relaxed 34 defect structures with PBEsol, and then, with r²SCAN+rVV10, the best at each charge that the defect held. A relaxation stops, often at its first step in the second functional, once it is predicted to gain under 4 meV more in the first or 8 meV in the second, and that gain is counted. One that runs out of steps may have up to 50 meV left. The size correction (after Kumagai and Oba) uses a static permittivity taken as 16 to 21 by axis. In our DFT code's perturbation theory with r²SCAN a polar vibration is too near zero in frequency to fix the permittivity, and that vibration is taken as real and very soft. That functional gives this crystal next to no gap, so the permittivity is a rough one, from a coarse k-mesh that avoids the points of high symmetry.", "At a charge of −1 or above, the vacancy's holes can bond the anions around it in many ways. So further starting structures brought those anions together, or moved one towards the empty site. The most promising new structures, if any, were also relaxed in r²SCAN+rVV10, and count where it finds them clearly lower. A still lower one isn't ruled out.", "A shallow level's depth isn't the hybrid's own, since the model takes its mass and permittivity from the study in r²SCAN.", "The remaining notes are on the crystal's structure and ground state.", "r²SCAN+rVV10 puts Cu's and Ag's filled d levels too high, so such a compound's gap is typically 0.6 to 1.1 eV too narrow, and can close."], "caution": "Some of these results are doubtful; see the notes after them.", "values": {"host_band_gap_eV": 0.23, "stable_charges": [1, 0], "transition_levels": [{"charges": "+1/0", "above_valence_band_eV": 0.23, "below_conduction_band_eV": 0.0, "kind": "shallow donor"}]}, "structure": {"cell": {"a": 15.786, "b": 4.29, "c": 7.438, "beta": 116.58}, "sites": [["Ag", "2a", 0, 0, 0], ["Hg", "2a", 0.2285, 0, 0.8406], ["Hg", "2a", 0.7594, 0, 0.4211], ["In", "2a", 0.4927, 0, 0.4447], ["Se", "2a", 0.0417, 0, 0.6841], ["Se", "2a", 0.3079, 0, 0.2674], ["Se", "2a", 0.57, 0, 0.2079], ["Se", "2a", 0.8151, 0, 0.8065]], "relaxed_in": "r²SCAN+rVV10", "starting_structure": "a calculated one, made by putting other elements into a structure from the Materials Project or the Crystallography Open Database and relaxing it with the learned potential PET-OMat"}, "ground_state": {"method": "r²SCAN+rVV10", "program": "our DFT code", "energy_above_hull_meV_per_atom": 29, "magnetic_order": "none"}, "notes_on_the_results": {"notes": ["VASP then ran HSE06 on four of the defect's structures and on the perfect cell, with the atoms held. Those are the states that were stable in r²SCAN or might become so, and the hybrid hasn't tested any other charge. The valence-band top is the perfect cell's highest level, moved by r²SCAN's step from its k-point to the true top, and the gap of 0.2 eV is HSE06's by our DFT code. Spin–orbit coupling is left out, and may narrow that gap by up to a few tenths of an eV.", "As the Fermi level rises through the gap, the defect's charge goes from +1 to 0. (+1/0) is shallow: no deeper state of its electron was found, and a hydrogen-like model with a calculated band mass of 0.17 free-electron masses binds it by under 0.01 eV. No negative state was found to be stable in the gap (though the crossing (+1/−1) lies only 0.31 eV inside the conduction band).", "Counting from the valence-band top, the study from r²SCAN+rVV10's energies, in the same gap, has (+1/0) shallow, under 0.01 eV from the conduction-band bottom by a hydrogen-like model.", "At a charge of +1, one Se atom nearby moves 3.0 Å, into the empty site, and then has 3 Se at 2.37 to 2.68 Å.", "At a charge of +1 it has in effect become Se on In's site beside a vacancy of Se. No barrier to that change was calculated, so a plain vacancy may persist, with other levels. With so narrow a gap in r²SCAN the bands are far from parabolic, so the band mass is rough, and so is a shallow level's depth. Only the nearest neighbours are listed, so longer bonds may be left out.", "In r²SCAN+rVV10 the crystal's bands meet or nearly do, so its step to the valence-band top is rough."]}, "run_times": {"this_property": ["Our DFT code, r²SCAN single point, 2 runs (8 atoms): 12 s (48 k-points) and 27 s (200 k-points) on 4 vCPUs (AMD EPYC).", "Our DFT code, r²SCAN single point (8 atoms, 432 k-points): 18 s on 16 vCPUs (AMD EPYC).", "Our DFT code, r²SCAN single point with band energies (8 atoms, 192 k-points, bands at 283 k-points): 22 s on 16 vCPUs (AMD EPYC).", "Our DFT code, r²SCAN single point with band energies, 3 runs (8 atoms): from 32 s (192 k-points, bands at 16 k-points) to 34 s (192 k-points, bands at 22 k-points) on 4 vCPUs (AMD EPYC), summing to 99 s.", "Our DFT code, HSE06 single point with band energies, 3 runs (8 atoms, 80 k-points): from 2.2 min (bands at 5 k-points) to 3.9 min (bands at 2 k-points) on 16 vCPUs (AMD EPYC), summing to 9.8 min.", "Our DFT code, HSE06 single point (8 atoms, 80 k-points): 98 s on 16 vCPUs (AMD EPYC).", "Our DFT code, r²SCAN DFPT permittivity and Born charges with their ground state (8 atoms, 45 k-points): 9.8 min on 4 vCPUs (AMD EPYC).", "Our DFT code, r²SCAN DFPT Γ-point phonons with their ground state (8 atoms, 45 k-points): 45 min on 4 vCPUs (Intel Xeon 6975P-C).", "pydefect, finite-size charge corrections, 41 runs: 2 to 4 s each on 4 vCPUs, summing to 95 s.", "Its runs, timed or not, include those on the perfect crystal, and the semilocal search for the defect's structures."]}}